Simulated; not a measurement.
{"formula": "MoTe2", "space_group": "R3m", "property": "phonon spectrum", "method": {"name": "harmonic phonons by finite displacements in r²SCAN+rVV10", "program": "The DFT code for the forces and phonopy 4.13 for the interpolation, with our own scripts for the force constants and sums", "known_error": "In our tests of r²SCAN on insulators without moments, the highest optical frequency at Γ, without any longitudinal shift, was typically 1.3% from the measured one (91 crystals) and the entropy at 298 K 1.2% (62), with nine in ten within about 6 and 4%, but one soft polar mode was 30% too low."}, "notes": ["The force constants are from frozen waves at 8 distinct wavevectors, on a superlattice that is at least 14 Å across.", "The LO–TO splitting is from Born charges and ε∞ found by perturbation theory with r²SCAN.", "The optical frequencies at Γ are without the shift of the longitudinal modes.", "The sums over the modes are given whether or not the crystal survives to each temperature, and leave out anharmonicity and thermal expansion.", "An instability between the calculated wavevectors could be missed, as could a weak one to a uniform strain.", "The Debye temperature is that of a Debye spectrum with the same mean frequency, and can lie far from the usual one, which rests on the sound waves.", "The dispersion's lines are in the reciprocal axes of the conventional cell, and run from Γ up to the wave that doubles the primitive cell. A point with * is interpolated, which is least sure for the lowest branches, and can make a real mode imaginary. At ζ = 0 the longitudinal modes have their shift for that direction.", "Wavevectors q are in the reciprocal axes of the conventional cell.", "The values leave out spin–orbit coupling.", "The remaining notes are on the crystal's structure and ground state.", "Without spin–orbit coupling, a narrow gap in r²SCAN+rVV10 of a compound of Sb, Te, Hg or Tl can be too wide as well as too narrow."], "values": {"has_imaginary_modes": false, "highest_frequency_cm-1": 293, "optical_frequencies_at_gamma_cm-1": [120, 120, 178, 238, 238, 289], "highest_longitudinal_frequency_at_gamma_cm-1": 293, "frequencies_at_zone_boundary_cm-1": {"q = (0, 0, 3/2)": [22, 22, 34, 118, 118, 174, 238, 238, 293], "q = (1/2, 0, 1/2)": [76, 101, 109, 134, 150, 166, 234, 241, 255], "q = (0, 1/2, 1)": [81, 104, 109, 132, 152, 165, 234, 240, 255]}, "dispersion_cm-1": {"(ζ, 0, 0)": {"ζ = 0": [0, 0, 0, 120, 120, 178, 238, 248, 289], "ζ = 3/8*": [73, 91, 111, 132, 150, 160, 236, 242, 261], "ζ = 3/4": [53, 59, 94, 127, 147, 163, 239, 243, 274], "ζ = 9/8*": [31, 39, 55, 121, 131, 171, 239, 244, 287], "ζ = 3/2": [81, 104, 109, 132, 152, 165, 234, 240, 255]}, "(ζ, ζ, 0)": {"ζ = 0": [0, 0, 0, 120, 120, 178, 238, 248, 289], "ζ = 1/6*": [67, 74, 96, 132, 146, 159, 236, 247, 269], "ζ = 1/4": [85, 98, 104, 144, 147, 157, 226, 251, 254], "ζ = 1/3*": [67, 108, 119, 144, 152, 154, 221, 248, 254], "ζ = 1/2": [81, 104, 109, 132, 152, 165, 234, 240, 255]}, "(0, 0, ζ)": {"ζ = 0": [0, 0, 0, 120, 120, 178, 238, 238, 293], "ζ = 3/8*": [8, 8, 13, 120, 120, 177, 238, 238, 293], "ζ = 3/4*": [15, 15, 24, 119, 119, 176, 238, 238, 293], "ζ = 9/8*": [20, 20, 31, 119, 119, 175, 238, 238, 293], "ζ = 3/2": [22, 22, 34, 118, 118, 174, 238, 238, 293]}}, "density_of_states": {"bin_width_cm-1": 20, "percent_of_modes": [0, 2, 3, 8, 10, 10, 10, 16, 7, 0, 0, 11, 16, 4, 1]}, "mean_frequency_cm-1": 159, "mean_frequency_by_element_cm-1": {"Mo": 206, "Te": 135}, "debye_temperature_of_the_mean_frequency_K": 305, "widest_gap_cm-1": 43, "branch_groups": [{"branches": 6, "range_cm-1": [0, 178], "kinetic_energy_percent": {"Te": 87, "Mo": 13}}, {"branches": 3, "range_cm-1": [221, 293], "kinetic_energy_percent": {"Mo": 74, "Te": 26}}], "zero_point_energy_meV_per_atom": 29.5, "vibrational_free_energy_meV_per_atom": {"50 K": 29, "100 K": 24, "200 K": 4, "298 K": -28, "600 K": -167, "1000 K": -412}, "vibrational_entropy_J_per_K_mol_atoms": {"50 K": 4.2, "100 K": 12.6, "200 K": 26.2, "298 K": 35.3, "600 K": 52.2, "1000 K": 64.9}, "isochoric_heat_capacity_J_per_K_mol_atoms": {"50 K": 7.9, "100 K": 16.3, "200 K": 22.1, "298 K": 23.6, "600 K": 24.6, "1000 K": 24.8}, "isochoric_specific_heat_at_298_K_J_per_g_K": 0.201, "mean_on_site_force_constant_N_per_m": {"Mo": 271, "Te": 161}, "rms_displacement_along_one_axis_at_298_K_Å": {"Mo": 0.08, "Te": 0.085}, "rms_displacement_along_one_axis_at_0_K_Å": {"Mo": 0.034, "Te": 0.035}, "rms_displacement_by_axis_at_298_K_Å": {"Mo": {"c": 0.086, "perpendicular to c": 0.077}, "Te": {"c": 0.09, "perpendicular to c": 0.082}}}, "measured": ["Measured on MoTe2 (P63/mmc): highest zone-centre phonon 290 cm⁻¹ (micro-Raman).", "Measured on MoTe2 (P63/mmc): standard entropy 115.27 J/(mol K).", "Measured on MoTe2 (P63/mmc): standard entropy 115.27 J/(mol K), or 38.423 J/(K·mol of atoms)."], "structure": {"cell": {"a": 3.546, "c": 21.336}, "sites": [["Mo", "3a", 0, 0, 0], ["Te", "3a", 0, 0, 0.2494], ["Te", "3a", 0, 0, 0.4174]], "relaxed_in": "r²SCAN+rVV10", "starting_structure": "a calculated one from the Alexandria database"}, "ground_state": {"method": "r²SCAN+rVV10", "program": "dft", "energy_above_hull_meV_per_atom": 0, "magnetic_order": "none"}, "notes_on_the_results": {"notes": ["The zone's boundary is listed only where a wave doubles the cell. The softest mode there has 73% of its kinetic energy on Te and 27% on Mo, and moves the atoms mostly perpendicular to c."]}, "run_times": {"this_property": ["r²SCAN+rVV10 single point, 7 runs (3 atoms, 800 k-points): 8 to 16 s each on 4 vCPUs (AMD EPYC), summing to 98 s.", "r²SCAN+rVV10 single point, 37 runs: from 12 s (6 atoms, 400 k-points) to 43 s (12 atoms, 200 k-points) on 16 vCPUs (AMD EPYC), summing to 14 min.", "r²SCAN DFPT permittivity and Born charges with their ground state (3 atoms, 338 k-points, further k-points of its own for the field's response): 20 s on 4 vCPUs (AMD EPYC).", "phonopy, phonon spectrum and thermal properties from given force constants (3 atoms): 2 s on 4 vCPUs (Intel Xeon).", "phonopy, phonon density of states from given force constants (3 atoms): 1 s on 4 vCPUs (Intel Xeon).", "phonopy, phonon dispersion from given force constants (3 atoms): 2 s on 4 vCPUs (Intel Xeon).", "Together these used 4.0 vCPU-hours."]}}